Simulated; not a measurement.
{"series": "Wet etching of Si(GeH₃)₂(OH)–GeH₃, with 3 further water molecules", "what_changes": "the etchant", "about": "These values are gathered from the members' own records, and the series may have further members that aren't given here. A pair of members is compared in the methods that have both. The methods disagree on it if two put it in opposite orders, each by more than any stated margin, and it's otherwise too close to tell if one is within that margin. Signs are counted likewise. A percentage is null where the mean size is within the margin. Agreement between methods doesn't show that they're right.", "quantities": [{"quantity": "the free-energy barrier at 25 °C, in kJ/mol, as the largest rise from the separate reactants, their complex or an intermediate", "methods_and_checks": ["Each cluster is a free molecule, whose name gives the bond that breaks after a dash, or as atoms 1 and 2 of its SMILES, and one step's rate isn't a film's etch rate. The functionals' values are def2-TZVPD single points by PySCF 2.15.1, in SMD water unless another continuum is named, on B3LYP-D4's structures, which a learned potential proposed, and with B3LYP-D4's vibrations. Any CCSD(T) is Psi4 1.11's DLPNO, with MP2's correction to the basis limit and ωB97M-V's solvation. The separate reactants are the cluster alone, and the etchant with its waters, each at 1 mol/L but for water, which is pure. Every method's barrier is along the path whose top is the lowest found by ωB97M-V, though it may start from a minimum beside that path, and every method's highest free energy is on that same path, which needn't be the lowest by the other methods. These calculations missed their check against measurements. ωB97M-V's barriers are 13 kJ/mol (17%) off on average for molecules in water, and order 49 of 53 clearly different pairs rightly, but its differences are about as far off as the measured ones are large. Against films' etch rates it's 27 kJ/mol (30%) off for Si, Ge and their compounds, and 44 (54%) too low for metals' oxides. It orders only 24 of 35 clear pairs of films rightly, and wrongly makes nitride faster than silica in dilute HF, and Ge slower than Si in H₂O₂.", {"for": ["H₃O⁺ (hydrolysis)"], "about": "H₃O⁺ has to stay beside the bond, and one of its own few waters attacks, so its barrier is probably higher than in a bath. "}, {"for": ["H₃O⁺ (hydrolysis)", "water, helped by H₃PO₄", "water, helped by NH₃", "OH⁻ with N(CH₃)₄⁺"], "about": "Water's own path also runs in such a bath, so a barrier above water's doesn't mean that this etchant slows the step."}, {"for": ["HF with H₃O⁺", "F⁻ with NH₄⁺", "HF₂⁻ with NH₄⁺", "OH⁻ with N(CH₃)₄⁺", "H₂O₂ with HF, as an oxidant", "H₂O₂ with F⁻, as an oxidant", "H₂O₂ with NH₃, as an oxidant", "H₂O₂ with HCl, as an oxidant", "peracetic acid with HF, as an oxidant", "H₂SO₅, as an oxidant"], "about": "The etchant's parts start together, and the cost of bringing them together from a dilute bath is left out."}, {"for": ["H₂O₂, as an oxidant", "HO₂⁻, as an oxidant", "peracetic acid, as an oxidant", "H₂O₂ with HF, as an oxidant", "H₂O₂ with F⁻, as an oxidant", "H₂O₂ with NH₃, as an oxidant", "H₂O₂ with HCl, as an oxidant", "peracetic acid with HF, as an oxidant", "H₂SO₅, as an oxidant"], "about": "In our oxidations by peroxides, ωB97M-V is on average 14 kJ/mol (about 12% of the barrier) above CCSD(T) at 100 highest saddles whose O–O is over 1.7 Å, by up to 49, but on average level with it at 292 shorter ones. So a barrier with a long O–O is probably too high, and its choice between two mechanisms with unlike O–O lengths is unreliable."}, {"for": ["H₂O₂, as an oxidant", "HO₂⁻, as an oxidant", "peracetic acid, as an oxidant", "H₂O₂ with HF, as an oxidant", "H₂O₂ with F⁻, as an oxidant", "H₂O₂ with NH₃, as an oxidant", "H₂O₂ with HCl, as an oxidant", "peracetic acid with HF, as an oxidant", "H₂SO₅, as an oxidant"], "about": "The products' complex is the lowest oxidised form that was found, which may lie further steps beyond the last saddle."}], "members": [{"member": "water", "note": "Associative. Its record lists a doubt.", "ωB97M-V": 94.1, "PBE0-D3(BJ)": 89.6, "r²SCAN-D4": 81.5, "LC-ωPBE-D3(BJ)": 100.5, "ωB97M-V in C-PCM": 96.0}, {"member": "H₃O⁺ (hydrolysis)", "note": "Direct.", "PBE0-D3(BJ)": 140.3, "r²SCAN-D4": 137.9, "LC-ωPBE-D3(BJ)": 156.0, "ωB97M-V in C-PCM": 165.8}, {"member": "HF", "note": "Associative.", "ωB97M-V": 71.9, "PBE0-D3(BJ)": 78.3, "r²SCAN-D4": 73.6, "LC-ωPBE-D3(BJ)": 92.7, "ωB97M-V in C-PCM": 85.5}, {"member": "F⁻", "note": "Associative.", "ωB97M-V": 43.9, "PBE0-D3(BJ)": 53.8, "r²SCAN-D4": 43.0, "LC-ωPBE-D3(BJ)": 71.9, "ωB97M-V in C-PCM": 35.1}, {"member": "HF₂⁻", "note": "Associative. Its record lists a doubt.", "ωB97M-V": 75.8, "PBE0-D3(BJ)": 73.8, "r²SCAN-D4": 60.4, "LC-ωPBE-D3(BJ)": 94.7, "ωB97M-V in C-PCM": 67.9}, {"member": "HF with H₃O⁺", "note": "Associative. Its zero leaves out the coming together of HF and H₃O⁺ from a dilute bath, whose free energy is +21 kJ/mol by ωB97M-V at 1 mol/L, from three waters round each.", "ωB97M-V": 102.5, "PBE0-D3(BJ)": 109.9, "r²SCAN-D4": 109.0, "LC-ωPBE-D3(BJ)": 127.2, "ωB97M-V in C-PCM": 127.7}, {"member": "F⁻ with NH₄⁺", "note": "Associative. Its zero leaves out the coming together of F⁻ and NH₄⁺ from a dilute bath, whose free energy is −6 kJ/mol by ωB97M-V at 1 mol/L, from three waters round each. Its record lists a doubt.", "ωB97M-V": 57.0, "PBE0-D3(BJ)": 60.5, "r²SCAN-D4": 58.1, "LC-ωPBE-D3(BJ)": 80.4, "ωB97M-V in C-PCM": 51.7}, {"member": "HF₂⁻ with NH₄⁺", "note": "Associative. Its zero leaves out the coming together of HF₂⁻ and NH₄⁺ from a dilute bath, whose free energy is +11 kJ/mol by ωB97M-V at 1 mol/L, from three waters round each.", "ωB97M-V": 59.5, "PBE0-D3(BJ)": 66.9, "r²SCAN-D4": 63.3, "LC-ωPBE-D3(BJ)": 83.4, "ωB97M-V in C-PCM": 65.2}, {"member": "water, helped by H₃PO₄", "note": "Direct.", "ωB97M-V": 96.5, "PBE0-D3(BJ)": 96.4, "r²SCAN-D4": 94.4, "LC-ωPBE-D3(BJ)": 111.1, "ωB97M-V in C-PCM": 104.2}, {"member": "water, helped by NH₃", "note": "Direct.", "ωB97M-V": 56.4, "PBE0-D3(BJ)": 53.3, "r²SCAN-D4": 44.4, "LC-ωPBE-D3(BJ)": 60.3, "ωB97M-V in C-PCM": 54.2}, {"member": "OH⁻ with N(CH₃)₄⁺", "note": "Associative. Its zero leaves out the coming together of C₄H₁₂N⁺ and OH⁻ from a dilute bath, whose free energy is +6 kJ/mol by ωB97M-V at 1 mol/L, from three waters round each. Its record lists a doubt.", "ωB97M-V": 56.0, "PBE0-D3(BJ)": 61.9, "r²SCAN-D4": 56.5, "LC-ωPBE-D3(BJ)": 60.9, "ωB97M-V in C-PCM": 44.5}, {"member": "NH₂O⁻", "note": "Associative. Its record lists a doubt.", "ωB97M-V": 40.0, "PBE0-D3(BJ)": 45.4, "r²SCAN-D4": 40.1, "LC-ωPBE-D3(BJ)": 44.5, "ωB97M-V in C-PCM": 38.3}, {"member": "H₂O₂, as an oxidant", "note": "Oxidation in several steps.", "ωB97M-V": 91.2, "PBE0-D3(BJ)": 80.4, "r²SCAN-D4": 64.2, "LC-ωPBE-D3(BJ)": 110.1, "ωB97M-V in C-PCM": 89.5}, {"member": "HO₂⁻, as an oxidant", "note": "Oxidation in several steps.", "ωB97M-V": 36.9, "PBE0-D3(BJ)": 47.4, "r²SCAN-D4": 42.4, "LC-ωPBE-D3(BJ)": 57.9, "ωB97M-V in C-PCM": 34.1}, {"member": "peracetic acid, as an oxidant", "note": "Oxidation in several steps.", "ωB97M-V": 87.9, "PBE0-D3(BJ)": 78.7, "LC-ωPBE-D3(BJ)": 106.9, "ωB97M-V in C-PCM": 93.1}, {"member": "H₂O₂ with HF, as an oxidant", "note": "Oxidation in several steps. Its zero leaves out the coming together of HF and H₂O₂ from a dilute bath, whose free energy is +10 kJ/mol by ωB97M-V at 1 mol/L, from three waters round each. Its record lists a doubt.", "ωB97M-V": 93.1, "PBE0-D3(BJ)": 82.5, "r²SCAN-D4": 80.0, "LC-ωPBE-D3(BJ)": 110.5, "ωB97M-V in C-PCM": 99.8}, {"member": "H₂O₂ with F⁻, as an oxidant", "note": "Oxidation in several steps. Its zero leaves out the coming together of F⁻ and H₂O₂ from a dilute bath, whose free energy is −6 kJ/mol by ωB97M-V at 1 mol/L, from three waters round each.", "ωB97M-V": 96.1, "PBE0-D3(BJ)": 84.9, "r²SCAN-D4": 65.3, "LC-ωPBE-D3(BJ)": 125.3, "ωB97M-V in C-PCM": 76.3}, {"member": "H₂O₂ with NH₃, as an oxidant", "note": "Oxidation in several steps. Its zero leaves out the coming together of NH₃ and H₂O₂ from a dilute bath, whose free energy is +3 kJ/mol by ωB97M-V at 1 mol/L, from three waters round each.", "ωB97M-V": 68.7, "PBE0-D3(BJ)": 71.7, "r²SCAN-D4": 61.4, "LC-ωPBE-D3(BJ)": 83.2, "ωB97M-V in C-PCM": 73.2}, {"member": "H₂O₂ with HCl, as an oxidant", "note": "Oxidation in several steps. Its zero leaves out the coming together of Cl⁻, H₃O⁺ and H₂O₂ from a dilute bath, whose free energy is +42 kJ/mol by ωB97M-V at 1 mol/L, from three waters round each. Its record lists a doubt.", "ωB97M-V": 103.5, "PBE0-D3(BJ)": 103.0, "r²SCAN-D4": 77.8, "LC-ωPBE-D3(BJ)": 122.8, "ωB97M-V in C-PCM": 101.9}, {"member": "peracetic acid with HF, as an oxidant", "note": "Oxidation in several steps. Its zero leaves out the coming together of C₂H₄O₃ and HF from a dilute bath, whose free energy is +7 kJ/mol by ωB97M-V at 1 mol/L, from three waters round each.", "ωB97M-V": 85.2, "PBE0-D3(BJ)": 75.4, "r²SCAN-D4": 65.5, "LC-ωPBE-D3(BJ)": 100.6, "ωB97M-V in C-PCM": 87.9}, {"member": "H₂SO₅, as an oxidant", "note": "Oxidation in several steps. Its zero leaves out the coming together of HSO₅⁻ and H₃O⁺ from a dilute bath, whose free energy is +20 kJ/mol by ωB97M-V at 1 mol/L, from three waters round each.", "ωB97M-V": 82.6, "PBE0-D3(BJ)": 81.1, "r²SCAN-D4": 78.5, "LC-ωPBE-D3(BJ)": 93.6, "ωB97M-V in C-PCM": 84.9}]}, {"quantity": "the path's highest free energy above the separate reactants at 25 °C, in kJ/mol", "methods_and_checks": ["Each cluster is a free molecule, whose name gives the bond that breaks after a dash, or as atoms 1 and 2 of its SMILES, and one step's rate isn't a film's etch rate. The functionals' values are def2-TZVPD single points by PySCF 2.15.1, in SMD water unless another continuum is named, on B3LYP-D4's structures, which a learned potential proposed, and with B3LYP-D4's vibrations. Any CCSD(T) is Psi4 1.11's DLPNO, with MP2's correction to the basis limit and ωB97M-V's solvation. The separate reactants are the cluster alone, and the etchant with its waters, each at 1 mol/L but for water, which is pure. Every method's barrier is along the path whose top is the lowest found by ωB97M-V, though it may start from a minimum beside that path, and every method's highest free energy is on that same path, which needn't be the lowest by the other methods. These calculations missed their check against measurements. ωB97M-V's barriers are 13 kJ/mol (17%) off on average for molecules in water, and order 49 of 53 clearly different pairs rightly, but its differences are about as far off as the measured ones are large. Against films' etch rates it's 27 kJ/mol (30%) off for Si, Ge and their compounds, and 44 (54%) too low for metals' oxides. It orders only 24 of 35 clear pairs of films rightly, and wrongly makes nitride faster than silica in dilute HF, and Ge slower than Si in H₂O₂.", {"for": ["H₃O⁺ (hydrolysis)"], "about": "H₃O⁺ has to stay beside the bond, and one of its own few waters attacks, so its barrier is probably higher than in a bath. "}, {"for": ["H₃O⁺ (hydrolysis)", "water, helped by H₃PO₄", "water, helped by NH₃", "OH⁻ with N(CH₃)₄⁺"], "about": "Water's own path also runs in such a bath, so a barrier above water's doesn't mean that this etchant slows the step."}, {"for": ["HF with H₃O⁺", "F⁻ with NH₄⁺", "HF₂⁻ with NH₄⁺", "OH⁻ with N(CH₃)₄⁺", "H₂O₂ with HF, as an oxidant", "H₂O₂ with F⁻, as an oxidant", "H₂O₂ with NH₃, as an oxidant", "H₂O₂ with HCl, as an oxidant", "peracetic acid with HF, as an oxidant", "H₂SO₅, as an oxidant"], "about": "The etchant's parts start together, and the cost of bringing them together from a dilute bath is left out."}, {"for": ["H₂O₂, as an oxidant", "HO₂⁻, as an oxidant", "peracetic acid, as an oxidant", "H₂O₂ with HF, as an oxidant", "H₂O₂ with F⁻, as an oxidant", "H₂O₂ with NH₃, as an oxidant", "H₂O₂ with HCl, as an oxidant", "peracetic acid with HF, as an oxidant", "H₂SO₅, as an oxidant"], "about": "In our oxidations by peroxides, ωB97M-V is on average 14 kJ/mol (about 12% of the barrier) above CCSD(T) at 100 highest saddles whose O–O is over 1.7 Å, by up to 49, but on average level with it at 292 shorter ones. So a barrier with a long O–O is probably too high, and its choice between two mechanisms with unlike O–O lengths is unreliable."}, {"for": ["H₂O₂, as an oxidant", "HO₂⁻, as an oxidant", "peracetic acid, as an oxidant", "H₂O₂ with HF, as an oxidant", "H₂O₂ with F⁻, as an oxidant", "H₂O₂ with NH₃, as an oxidant", "H₂O₂ with HCl, as an oxidant", "peracetic acid with HF, as an oxidant", "H₂SO₅, as an oxidant"], "about": "The products' complex is the lowest oxidised form that was found, which may lie further steps beyond the last saddle."}], "members": [{"member": "water", "ωB97M-V": 94.1, "PBE0-D3(BJ)": 89.6, "r²SCAN-D4": 81.5, "LC-ωPBE-D3(BJ)": 100.5, "ωB97M-V in C-PCM": 96.0}, {"member": "H₃O⁺ (hydrolysis)", "PBE0-D3(BJ)": 140.3, "r²SCAN-D4": 137.9, "LC-ωPBE-D3(BJ)": 156.0, "ωB97M-V in C-PCM": 165.8}, {"member": "HF", "ωB97M-V": 71.9, "PBE0-D3(BJ)": 78.3, "r²SCAN-D4": 73.6, "LC-ωPBE-D3(BJ)": 92.7, "ωB97M-V in C-PCM": 85.5}, {"member": "F⁻", "ωB97M-V": 43.9, "PBE0-D3(BJ)": 53.8, "r²SCAN-D4": 43.0, "LC-ωPBE-D3(BJ)": 71.9, "ωB97M-V in C-PCM": 35.1}, {"member": "HF₂⁻", "ωB97M-V": 75.8, "PBE0-D3(BJ)": 73.8, "r²SCAN-D4": 60.4, "LC-ωPBE-D3(BJ)": 94.7, "ωB97M-V in C-PCM": 67.9}, {"member": "HF with H₃O⁺", "ωB97M-V": 102.5, "PBE0-D3(BJ)": 109.9, "r²SCAN-D4": 109.0, "LC-ωPBE-D3(BJ)": 127.2, "ωB97M-V in C-PCM": 127.7}, {"member": "F⁻ with NH₄⁺", "ωB97M-V": 57.0, "PBE0-D3(BJ)": 60.5, "r²SCAN-D4": 58.1, "LC-ωPBE-D3(BJ)": 80.4, "ωB97M-V in C-PCM": 51.7}, {"member": "HF₂⁻ with NH₄⁺", "ωB97M-V": 59.5, "PBE0-D3(BJ)": 66.9, "r²SCAN-D4": 63.3, "LC-ωPBE-D3(BJ)": 83.4, "ωB97M-V in C-PCM": 65.2}, {"member": "water, helped by H₃PO₄", "ωB97M-V": 96.5, "PBE0-D3(BJ)": 96.4, "r²SCAN-D4": 94.4, "LC-ωPBE-D3(BJ)": 111.1, "ωB97M-V in C-PCM": 104.2}, {"member": "water, helped by NH₃", "ωB97M-V": 56.4, "PBE0-D3(BJ)": 53.3, "r²SCAN-D4": 44.4, "LC-ωPBE-D3(BJ)": 60.3, "ωB97M-V in C-PCM": 54.2}, {"member": "OH⁻ with N(CH₃)₄⁺", "ωB97M-V": 33.9, "PBE0-D3(BJ)": 38.7, "r²SCAN-D4": 32.7, "LC-ωPBE-D3(BJ)": 41.3, "ωB97M-V in C-PCM": 20.0}, {"member": "NH₂O⁻", "ωB97M-V": 23.2, "PBE0-D3(BJ)": 26.1, "r²SCAN-D4": 19.8, "LC-ωPBE-D3(BJ)": 29.5, "ωB97M-V in C-PCM": 17.2}, {"member": "H₂O₂, as an oxidant", "ωB97M-V": 91.2, "PBE0-D3(BJ)": 80.4, "r²SCAN-D4": 64.2, "LC-ωPBE-D3(BJ)": 110.1, "ωB97M-V in C-PCM": 89.5}, {"member": "HO₂⁻, as an oxidant", "ωB97M-V": 35.1, "PBE0-D3(BJ)": 41.0, "r²SCAN-D4": 33.3, "LC-ωPBE-D3(BJ)": 57.9, "ωB97M-V in C-PCM": 26.4}, {"member": "peracetic acid, as an oxidant", "ωB97M-V": 87.9, "PBE0-D3(BJ)": 78.7, "LC-ωPBE-D3(BJ)": 106.9, "ωB97M-V in C-PCM": 93.1}, {"member": "H₂O₂ with HF, as an oxidant", "ωB97M-V": 93.1, "PBE0-D3(BJ)": 82.5, "r²SCAN-D4": 80.0, "LC-ωPBE-D3(BJ)": 110.5, "ωB97M-V in C-PCM": 99.8}, {"member": "H₂O₂ with F⁻, as an oxidant", "ωB97M-V": 96.1, "PBE0-D3(BJ)": 84.9, "r²SCAN-D4": 65.3, "LC-ωPBE-D3(BJ)": 125.3, "ωB97M-V in C-PCM": 76.3}, {"member": "H₂O₂ with NH₃, as an oxidant", "ωB97M-V": 68.7, "PBE0-D3(BJ)": 71.7, "r²SCAN-D4": 61.4, "LC-ωPBE-D3(BJ)": 83.2, "ωB97M-V in C-PCM": 73.2}, {"member": "H₂O₂ with HCl, as an oxidant", "ωB97M-V": 103.5, "PBE0-D3(BJ)": 103.0, "r²SCAN-D4": 77.8, "LC-ωPBE-D3(BJ)": 122.8, "ωB97M-V in C-PCM": 101.9}, {"member": "peracetic acid with HF, as an oxidant", "ωB97M-V": 85.2, "PBE0-D3(BJ)": 75.4, "r²SCAN-D4": 65.5, "LC-ωPBE-D3(BJ)": 100.6, "ωB97M-V in C-PCM": 87.9}, {"member": "H₂SO₅, as an oxidant", "ωB97M-V": 82.6, "PBE0-D3(BJ)": 81.1, "r²SCAN-D4": 78.5, "LC-ωPBE-D3(BJ)": 93.6, "ωB97M-V in C-PCM": 84.9}]}, {"quantity": "the free energy of the whole reaction with the neutral reagent, between separate molecules with no explicit water at 25 °C, in kJ/mol", "methods_and_checks": ["Each cluster is a free molecule, whose name gives the bond that breaks after a dash, or as atoms 1 and 2 of its SMILES, and one step's rate isn't a film's etch rate. The functionals' values are def2-TZVPD single points by PySCF 2.15.1, in SMD water unless another continuum is named, on B3LYP-D4's structures, which a learned potential proposed, and with B3LYP-D4's vibrations. Any CCSD(T) is Psi4 1.11's DLPNO, with MP2's correction to the basis limit and ωB97M-V's solvation. The separate reactants are the cluster alone, and the etchant with its waters, each at 1 mol/L but for water, which is pure.", "Against eight measured equilibria, ωB97M-V's net reactions are 28 kJ/mol (109%) too favourable for the four in which HF replaces a borate's OH, and 6 (47%) off on average for the rest.", {"for": ["HF"], "about": "Against the NBS tables (Wagman et al., J. Phys. Chem. Ref. Data 11, Suppl. 2, 1982), ωB97M-V in SMD hydrates a lone HF 14 kJ/mol (43%) too weakly, and a water 4 kJ/mol (16%) too strongly, which by itself makes the side with HF too high."}], "members": [{"member": "water", "ωB97M-V": -86.4, "PBE0-D3(BJ)": -68.1, "r²SCAN-D4": -81.2, "LC-ωPBE-D3(BJ)": -76.7, "CCSD(T)": -80.2, "ωB97M-V in C-PCM": -90.4}, {"member": "HF", "ωB97M-V": -120.1, "PBE0-D3(BJ)": -99.8, "r²SCAN-D4": -116.3, "LC-ωPBE-D3(BJ)": -108.9, "CCSD(T)": -113.2, "ωB97M-V in C-PCM": -119.8}, {"member": "H₂O₂, as an oxidant", "ωB97M-V": -446.1, "PBE0-D3(BJ)": -423.2, "r²SCAN-D4": -434.9, "LC-ωPBE-D3(BJ)": -439.2, "CCSD(T)": -451.6, "ωB97M-V in C-PCM": -443.7}, {"member": "peracetic acid, as an oxidant", "ωB97M-V": -449.5, "PBE0-D3(BJ)": -424.2, "r²SCAN-D4": -428.7, "LC-ωPBE-D3(BJ)": -443.6, "CCSD(T)": -452.2, "ωB97M-V in C-PCM": -445.1}, {"member": "H₂SO₅, as an oxidant", "ωB97M-V": -468.3, "PBE0-D3(BJ)": -445.3, "r²SCAN-D4": -449.5, "LC-ωPBE-D3(BJ)": -464.9, "CCSD(T)": -471.4, "ωB97M-V in C-PCM": -465.0}], "agreement": {"margin": 4.0, "all methods": {"on_each_member's_sign": {"agree": 5, "disagree": 0}, "on_each_pair's_order": {"agree": 9, "disagree": 1}}, "PBE0-D3(BJ) against ωB97M-V": {"on_each_member's_sign": {"agree": 5, "disagree": 0}, "on_each_pair's_order": {"agree": 9, "disagree": 0, "too_close_to_tell": 1}, "mean_difference": 22.0, "mean_absolute_difference_as_percent_of_the_mean_size": 7.0, "mean_absolute_difference_in_changes_between_members_as_percent_of_their_mean_size": 1.5}, "r²SCAN-D4 against ωB97M-V": {"on_each_member's_sign": {"agree": 5, "disagree": 0}, "on_each_pair's_order": {"agree": 9, "disagree": 0, "too_close_to_tell": 1}, "mean_difference": 12.0, "mean_absolute_difference_as_percent_of_the_mean_size": 3.8, "mean_absolute_difference_in_changes_between_members_as_percent_of_their_mean_size": 4.4}, "LC-ωPBE-D3(BJ) against ωB97M-V": {"on_each_member's_sign": {"agree": 5, "disagree": 0}, "on_each_pair's_order": {"agree": 9, "disagree": 0, "too_close_to_tell": 1}, "mean_difference": 7.42, "mean_absolute_difference_as_percent_of_the_mean_size": 2.4, "mean_absolute_difference_in_changes_between_members_as_percent_of_their_mean_size": 1.8}, "CCSD(T) against ωB97M-V": {"on_each_member's_sign": {"agree": 5, "disagree": 0}, "on_each_pair's_order": {"agree": 9, "disagree": 0, "too_close_to_tell": 1}, "mean_difference": 0.36, "mean_absolute_difference_as_percent_of_the_mean_size": 1.6, "mean_absolute_difference_in_changes_between_members_as_percent_of_their_mean_size": 3.1}, "ωB97M-V in C-PCM against ωB97M-V": {"on_each_member's_sign": {"agree": 5, "disagree": 0}, "on_each_pair's_order": {"agree": 9, "disagree": 0, "too_close_to_tell": 1}, "mean_difference": 1.28, "mean_absolute_difference_as_percent_of_the_mean_size": 0.9, "mean_absolute_difference_in_changes_between_members_as_percent_of_their_mean_size": 1.8}}}]}